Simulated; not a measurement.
{"formula": "Y3ScO4Br4", "space_group": "Amm2", "property": "effective masses", "method": {"name": "r²SCAN+rVV10 without spin–orbit coupling or phonons, as the bare bands' conductivity masses, averaged over each edge's carriers at 300 K", "program": "The DFT code and BoltzTraP2 26.3.1"}, "notes": ["The layers lie in the ab plane.", "A carrier's mass is the harmonic mean over directions.", "The distance to the next band is the least at one k-point, among the states within 0.1 eV of the edge.", "Coordinates of k are in the reciprocal axes of the conventional cell.", "The remaining notes are on the crystal's structure and ground state.", "The gap in r²SCAN+rVV10 is typically 20 to 30% too narrow, by our tests."], "caution": "Some of these results are doubtful; see the notes after them.", "structure": {"cell": {"a": 3.778, "b": 7.546, "c": 16.529}, "sites": [["Y", "2a", 0, 0, 0], ["Y", "4e", 0.5, 0.2492, 0.1412], ["Sc", "2a", 0, 0, 0.516], ["O", "2b", 0.5, 0, 0.0715], ["O", "2b", 0.5, 0, 0.5707], ["O", "4d", 0, 0.243, 0.5713], ["Br", "2a", 0, 0, 0.2386], ["Br", "2a", 0, 0, 0.74], ["Br", "4e", 0.5, 0.2455, 0.4073]], "relaxed_in": "r²SCAN+rVV10", "starting_structure": "a calculated one, made by putting other elements into a structure from the Materials Project or the Crystallography Open Database and relaxing it with the learned potential PET-OMat"}, "values": {"electron_mass_mₑ": 3.3, "electron_masses_by_direction_mₑ": {"along c": 2.4, "along a": 3.1, "along b": 5.4}, "electron_mass_within_layers_mₑ": 4.0, "electron_density_of_states_mass_mₑ": 4.4, "effective_density_of_conduction_states_at_300_K_per_cm3": 2.3e+20, "conduction_bottom_at": "near k = (0.5, 0.32, 1)", "distance_to_the_next_conduction_band_eV": 0.43, "hole_mass_mₑ": 1.7, "hole_masses_by_direction_mₑ": {"along c": 1.1, "along a": 2.4, "along b": 2.5}, "hole_mass_within_layers_mₑ": 2.4, "hole_density_of_states_mass_mₑ": 1.9, "effective_density_of_valence_states_at_300_K_per_cm3": 6.7e+19, "valence_top_at": "Γ", "distance_to_the_next_valence_band_eV": 0.03}, "ground_state": {"method": "r²SCAN+rVV10", "program": "dft", "energy_above_hull_meV_per_atom": 14, "magnetic_order": "none"}, "notes_on_the_results": {"on_the_method": {"known_error": "We have no test on bands as narrow as its electrons', whose masses depend strongly on the functional, and whose real carriers often hop as small polarons, while in our tests the holes' masses of nine semiconductors were 13% off HSE06's."}}, "run_times": {"this_property": ["r²SCAN+rVV10 single point with band energies, 3 runs (12 atoms, 40 k-points): from 13 s (bands at 19 k-points) to 25 s (bands at 45 k-points) on 4 vCPUs (Intel Xeon), summing to 51 s.", "r²SCAN+rVV10 single point with band energies, 4 runs (12 atoms, 40 k-points): from 22 s (bands at 275 k-points) to 34 s (bands at 320 k-points) on 16 vCPUs (Intel Xeon), summing to 1.8 min.", "BoltzTraP2, band interpolation and Boltzmann transport (12 atoms, 5 bands, 556 irreducible k-points): 22 s on 4 vCPUs (AMD EPYC).", "Together these used 33 vCPU-minutes."]}}